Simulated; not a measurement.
{"formula": "K2ScUTe4", "space_group": "P2/m", "property": "relaxed structure and formation energy", "method": {"name": "r²SCAN+rVV10", "program": "dft", "known_error": "On compounds of Pa to Cm in our tests, with or without rVV10, it missed over 50 measured formation enthalpies by 0.07 to 0.08 eV per atom and 147 volumes by 2.2% on average. Its competing phases and elements may have used any of our builds. Put on one zero, their energies agreed within 0.13 meV per atom in nine of ten, but about one magnetic run in fifty ended in another state."}, "notes": ["A learned potential took the relaxation's first steps, and DFT finished it. No distortion of lower symmetry was looked for, except any that an order of spins or orbitals brings, so the crystal may be unstable against one.", "The values with spin–orbit coupling rest on a further run, with no atom moved and the spins started along c. All the others leave it out. With Pa to Cm we haven't tested the coupling's effect on the formation energy against measurement, and it can differ much between functionals and between programs.", "The hull is built from a list of measured and predicted phases of these elements, in the same method. Most of those were relaxed by a learned potential and then loosely by DFT, which in a few left the potential's cell as it was.", "In our tests the cohesive energies of 22 transition metals missed by 0.4 eV per atom on average, and a compound carries its elements' errors in proportion.", "In our tests the cohesive energies of Th to Cm missed by up to 1 eV per atom.", "A label such as K1 counts that element's sites, in the structure's order.", "The formation energy is relative to bcc K, hcp Sc (ferromagnetic in r²SCAN+rVV10, unlike the real metal; the moments lower that metal by about 40 meV per Sc atom), α-U and trigonal Te.", "Our list of phases has no other structure of this formula, so none was compared.", "A partly filled 5f shell has several states in r²SCAN, and a calculation can end in one that is up to 0.1 eV per atom above the lowest, with another gap and another ranking of the magnetic orders.", "The moments on uranium are the spins alone, without the orbital moment, which opposes the spin and is usually as large or larger. The real moments on uranium, and their order, may be quite different, or they may vanish.", "Uranium has no stable isotope, so this crystal is radioactive.", "Its gap is called direct or indirect in the zone of the magnetic cell, which is twice as large as the crystal's primitive cell and folds its bands.", "With spin–orbit coupling a gap in r²SCAN+rVV10 is usually too narrow, so it needn't be nearer the real one than the gap without.", "r²SCAN+rVV10 can choose the wrong magnetic order, or give one to a crystal that really has none."], "caution": "Some of these results are doubtful; see the notes after them.", "structure": {"cell": {"a": 7.707, "b": 4.432, "c": 8.486, "beta": 107.44}, "sites": [["K", "1a", 0, 0, 0], ["K", "1e", 0.5, 0.5, 0], ["Sc", "1f", 0, 0.5, 0.5], ["U", "1g", 0.5, 0, 0.5], ["Te", "2m", 0.2195, 0, 0.7044], ["Te", "2n", 0.2455, 0.5, 0.2868]], "relaxed_in": "r²SCAN+rVV10", "before_relaxation": {"source": "a calculated one from the Alexandria database", "space_group": "P2/m", "cell": {"a": 7.634, "b": 4.414, "c": 8.642, "beta": 107.14}, "sites": [["K", "1a", 0, 0, 0], ["K", "1e", 0.5, 0.5, 0], ["Sc", "1f", 0, 0.5, 0.5], ["U", "1g", 0.5, 0, 0.5], ["Te", "2m", 0.2223, 0, 0.7017], ["Te", "2n", 0.2517, 0.5, 0.2912]]}}, "values": {"formation_energy_eV_per_atom": -1.35, "energy_above_hull_meV_per_atom": 17, "cohesive_energy_eV_per_atom": 4.11, "band_gap_eV": 0.15, "gap_is_direct": true, "least_direct_gap_eV": 0.15, "density_g_per_cm3": 5.23, "volume_Å3_per_atom": 34.57, "magnetic_order": "antiferromagnetic", "kind_of_order_is_decided_in_this_method": true, "net_moment_μB_per_formula_unit": 0.0, "formation_energy_with_spin_orbit_eV_per_atom": -1.33, "band_gap_with_spin_orbit_eV": 0.0, "dimensions_of_bonding": 3, "is_polar": false, "nearest_neighbours_Å": {"Sc–Te": 2.98, "U–Te": 3.15, "K–Te": 3.41}, "neighbours": {"K1": "6 Te (4 at 3.41 and 2 at 3.42 Å) [KTe₆ octahedron, angles 77 to 103°]", "K2": "6 Te at 3.55 Å [KTe₆ octahedron, angles 77 to 103°]", "Sc": "6 Te (2 at 2.98 and 4 at 3.00 Å) [ScTe₆ octahedron, angles 85 to 95°]", "U": "6 Te at 3.15 Å [UTe₆ octahedron, angles 85 to 95°]", "Te1": "2 Sc at 3.00 Å, 1 U at 3.15 Å and 3 K (1 at 3.42 and 2 at 3.55 Å)", "Te2": "1 Sc at 2.98 Å, 2 U at 3.15 Å and 3 K (2 at 3.41 and 1 at 3.55 Å)"}, "lowest_mixture_of_other_formulas": [{"formula": "KScTe2", "space_group": "R-3m", "share_of_atoms": 0.5, "formation_energy_eV_per_atom": -1.485, "structure_is_by_analogy": true}, {"formula": "KUTe2", "space_group": "R-3m", "share_of_atoms": 0.5, "formation_energy_eV_per_atom": -1.249, "structure_is_from": "Alexandria"}], "energy_above_that_mixture_meV_per_atom": 17}, "notes_on_the_results": {"notes": ["Through its 6 Te, Sc shares edges with 2 Sc and 4 U. Through its 6 Te, U shares edges with 4 Sc and 2 U. That count leaves out K.", "With spin–orbit coupling it has no gap, as the valence and conduction bands overlap by at least 0.08 eV.", "In r²SCAN+rVV10, a gap as narrow as this crystal's is often half the real one, or less."]}, "run_times": {"relaxation_and_ground_state": ["The learned potential PET-OMat, first guess at the structure, which DFT may not use (8 atoms): 9 s on 4 vCPUs (AMD EPYC).", "r²SCAN+rVV10 single point (8 atoms, 36 k-points, spin-polarised): 2.4 min on 4 vCPUs (AMD EPYC).", "r²SCAN+rVV10 single point, 16 runs (spin-polarised): from 29 s (8 atoms, 168 k-points, light settings) to 10 min (16 atoms, 160 k-points) on 16 vCPUs, summing to 53 min.", "r²SCAN+rVV10 relaxation, 3 runs (spin-polarised): from 5.0 min (8 atoms, 140 k-points, 6 steps) to 7.3 min (8 atoms, 320 k-points, 4 steps) on 16 vCPUs (Intel Xeon), summing to 18 min.", "r²SCAN+rVV10 relaxation (16 atoms, 72 k-points, spin-polarised, 5 steps): 11 min on 32 vCPUs (Intel Xeon).", "r²SCAN+rVV10 single point (8 atoms, 168 k-points, light settings): 26 s on 4 vCPUs (Intel Xeon).", "r²SCAN+rVV10 single point with band energies, 3 runs (16 atoms, spin-polarised): from 3.6 min (24 k-points, bands at 11 k-points) to 16 min (160 k-points, bands at 10 k-points) on 16 vCPUs (Intel Xeon), summing to 29 min.", "r²SCAN+rVV10+SOC single point with band energies (16 atoms, 24 k-points, bands at 11 k-points): 8.8 min on 16 vCPUs (Intel Xeon).", "Together these used 35 vCPU-hours."]}}